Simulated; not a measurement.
{"step": "Al(C2H5)3* → Al(C2H5)2* + C2H5*", "covered_by": "CH2CHCH2*, 2 in the cell, or 2.1 a nm²", "face": "NiAl(110)", "about": "Part of a network of reactions for the thermal atomic layer deposition of NiAl on itself. The slab was cut from the crystal at rev-vdW-DF2's lattice (a = 2.881 Å), and is 6.2 Å thick, with its lowest 50% of atoms held and Al and Ni outermost. In rev-vdW-DF2 it had the lowest surface energy of 8 endings of 5 low-index faces that aren't polar, each in its smallest cell, at chemical potentials midway between those of the film's equilibria with its two neighbouring solids. In rev-vdW-DF2's tests of this slab with Cl, CO and an adatom, a finer k-mesh than the energies' moved an energy of adsorption by up to 0.02 eV (1.2%), a wider cell (where the site was the same) by 0.01 eV (1.1%), and more held layers by 0.04 eV (2.9%), where the percentages are of those energies' mean size.", "method": "Plane-wave PAW DFT in our DFT code. rev-vdW-DF2 made the structures and vibrations, from starts that learned potentials proposed, and r²SCAN+rVV10, optB88-vdW and RPBE are single points on those structures. optB88-vdW is close kin to rev-vdW-DF2, so their agreement shows little. RPBE has no dispersion, so it binds large fragments too weakly, to the slab and to each other. A star marks what is adsorbed. Energies are electronic, with no zero-point energy unless they say so. PET-MAD ran with D3 dispersion. The slab is Al32Ni32, with its lowest 32 atoms held, in a cell of 0.94 nm² by 25 Å, with a dipole correction. Its k-mesh is 2×2 shifted for structures and 3×3 for energies, which are extrapolated from a Gaussian smearing of 0.2 eV. Each energy had a search for lower electronic states. rev-vdW-DF2's also tested for a magnet, and the other methods have spin only where it found one. In a bond or a structure the slab's atoms are marked (s) and the layer's (l), and z is from the slab's highest atom under the layer alone. Atoms count as bonded within 1.22 times the sum of their covalent radii plus 0.1 Å, and hollows of different stacking aren't told apart. Wavenumbers are with the slab held still, so by the reduced mass the stretch of a bond to one of its atoms is too low, by up to about half where that atom is much the lighter. The layer is held still too, so the stretch of a heavy atom's bond to one of its light atoms can be several times too low. The layer's copies are spectators, and whatever the equation names is added to them. Every structure has that same count, which stay whole on the slab but are arranged anew, and its energy is taken against the layer alone, as its own search arranged it, which needn't be the lowest way. What is added can squeeze the spectators into the rest of a small cell, which can cost more than on a wide face at this coverage. Only a metal atom that is added, bare or in a complex, may bond to spectators, and not if one of its ligands is their like. Any other bond to one counts as another species, and so as another step. Whether such a layer would form, or last at a process's temperature, isn't tested here. Each reactant and product is at its lowest found, in a cell of its own with the whole layer. But Al(C2H5)3* was sought by landing the free molecule, so a lower form may lie behind a barrier. A path may pass through such a form, and the values still count from the given one.", "the_layer_alone_in_rev-vdW-DF2": {"copies_by_their_bonds": {"C to 1 Ni (×3)": 1, "C to 1 Al; C to 1 Ni (×2)": 1}}, "search": "The learned potential PET-MAD began 18 scans and 40 guesses with the bonds half made, tried tops in 64 further arrangements of the spectators, and refined the lowest. DFT tried 4 of its lowest paths, and a lower one may exist. Moves between sites, of the spectators too, are taken to be faster than the step.", "known_errors": ["Against 15 barriers of small molecules on Ru, Rh, Ir and NiAl, derived from measurements (three are those of functionals that match molecular beams, one of them RPBE), the mean absolute error was 0.41 eV (46% of the mean size) in rev-vdW-DF2, 0.50 (55%) in r²SCAN+rVV10, 0.35 (39%) in optB88-vdW and 0.16 (18%) in RPBE. On average rev-vdW-DF2 put the 7 from the gas 0.56 eV (77%) too low, the 5 splittings on the surface 0.29 eV (31%) too low and the 3 recombinations 0.28 eV (22%) too high. In rev-vdW-DF2, 29 differences between them of over 0.2 eV (0.87 on average) were 58% off, and 86% had the right sign. So rev-vdW-DF2 missed our pass mark (0.2 eV and 25%, with differences under 50% off and 85% right in sign). RPBE met it. Trends between faces are barely tested. No measured case had a halogen, a precursor or a large ligand, or was on Mo or a silicide.", "In all 26 whole reactions that were checked against tabulated enthalpies (of metal halides, carbonyls and RuO₄), all four methods put the way from the gaseous precursor to the film too far uphill, by a mean 1.6 to 1.9 eV a molecule (47% to 57% of the mean size). Their spread doesn't show this error, and how it's shared among the steps is unknown.", "That check is of clean faces. Among spectators only two values were checked, water's binding among O on Ru and CO's barrier to burning among O on Rh (with 0.44 of a layer, against the measured 0.5), and the mean absolute error was 0.18 eV (20% of the mean size) in rev-vdW-DF2, 0.33 (37%) in r²SCAN+rVV10, 0.18 (21%) in optB88-vdW and 0.27 (30%) in RPBE. These are too few for a pass.", "A lower arrangement may exist. A fragment that is no step's reactant has seldom had such a start.", "Of 161 random states and tops on covered faces, a search twice as long from another seed found one lower by over 0.1 eV for 29 (18%), by 1.12 eV at most, and only a higher one for 25. It found one for 1 of the 2 that had none.", "In 14 random cases with no spin in the narrower cells, VASP's r²SCAN+rVV10 gave the saddles' heights over their two ends within 0.008 eV of this program's on average (1.0% of their mean size), and 0.04 eV at worst."], "outcome": "On the lowest proposed path DFT couldn't converge this step's saddle, so the barrier is only an estimate, which may be too high or too low. The top is no stationary point: DFT relaxed it with its reacting coordinates held where PET-MAD's path was highest, and with springs on any other bond within the adsorbate that was about to part. ", "top_above_the_reactants_eV": {"clean": {"r²SCAN+rVV10": 0.19, "optB88-vdW": 0.27, "RPBE": 0.26}}, "top_above_the_free_molecule_eV": {"clean": {"r²SCAN+rVV10": -1.18, "RPBE": 0.42}}, "entrance": "PET-MAD pressed the molecule through the layer onto the slab and lifted it off in several ways, and DFT relaxed only the highest point of the lowest one or two, with the height of its centre held and springs that keep its bonds from stretching far, which can raise it. A point whose layer then moved by over 0.8 Å is passed over, so the easiest way in may be lower. It lay 3.9 Å from the slab, and at -0.35 eV against the free molecule in rev-vdW-DF2. So no clear barrier over the gas was seen, but the potential may hide one further in.", "in_rev-vdW-DF2": {"apart": {"Al(C2H5)3*": "Al to 1 Ni"}, "at_the_top": {"bonds_to_the_slab_Å": {"Al1–Ni(s)": [2.35], "Al1–Al(s)": [3.06, 3.15], "C16–Ni(s)": [2.08]}, "own_bonds_Å": {"Al1–C2": 2.02, "C2–C5": 1.53, "Al1–C9": 2.0, "C9–C12": 1.54, "C16–C19": 1.53}, "bader_charge_e": 0.13, "bader_charges_e": {"Al1": 1.98, "C2": -0.63, "C5": 0.03, "C9": -0.63, "C12": 0.03, "C16": -0.27, "C19": 0.02}, "work_function_eV": {"the_layer_alone": 4.02, "with_it": 4.03}, "wavenumbers_cm-1": "43 52 78 91 102 106 120 145 152 167 177 188 212 219 226 258 275 317 368 510 549 586 593 623 883 888 897 922 929 946 978 982 991 1146 1154 1169 1207 1211 1229 1340 1356 1362 1392 1396 1406 1422 1439 1443 1446 1451 1454 2786 2868 2875 2890 2908 2914 2915 2918 2959 2962 2986 2992 2993 3008 3019", "to_the_nearest_spectators_Å": ["H17–H(l) 1.95", "H10–H(l) 1.99"], "structure_Å": "Al1 0.00 0.00 2.02; C2 -1.01 1.31 3.18; H3 -0.25 2.10 3.35; H4 -1.82 1.82 2.62; C5 -1.53 0.82 4.54; H6 -2.30 0.03 4.42; H7 -0.72 0.39 5.15; H8 -1.99 1.63 5.12; C9 0.95 -1.21 3.31; H10 1.38 -2.11 2.84; H11 0.13 -1.58 3.96; C12 2.01 -0.54 4.20; H13 2.95 -0.37 3.64; H14 1.69 0.44 4.58; H15 2.27 -1.16 5.07; C16 -2.28 -2.04 1.90; H17 -3.39 -2.05 1.98; H18 -2.06 -1.12 2.48; C19 -1.82 -3.27 2.70; H20 -0.73 -3.38 2.70; H21 -2.16 -3.21 3.75; H22 -2.24 -4.18 2.25; Al(s) 1.18 -1.81 -0.14; Al(s) -2.17 0.58 -0.18; Ni(s) 0.33 0.52 -0.24; Ni(s) -1.37 -1.80 0.05; H(l) -4.73 -0.69 2.35; H(l) 1.18 -4.03 2.37"}}, "notes": ["In RPBE the reactant lies above the free molecule at this structure, so barriers and rates from that state mean little there."], "run_times": ["a search for a fragment's layers with the learned potential PET-MAD (144 atoms): 3,710 s on 16 vCPUs (Intel Xeon).", "anneals by molecular dynamics, and relaxations with a learned potential, and not DFT (80 atoms): 106 s on one shared H100.", "relaxations with a learned potential, and not DFT (80 atoms): 2 s on one shared H100.", "rev-vdW-DF2 relaxation of a slab in our DFT code, 5 runs (80 atoms): 55 to 313 s each on 16 vCPUs (AMD EPYC, Intel Xeon).", "rev-vdW-DF2 single point on a slab in our DFT code, with a search for lower electronic states, 3 runs (80 to 102 atoms): 25 to 727 s each on 16 vCPUs (AMD EPYC, Intel Xeon).", "a search for a fragment's poses with the learned potential PET-MAD (86 atoms): 946 s on 16 vCPUs (AMD EPYC).", "a search for a step's saddles with the learned potential PET-MAD, 2 runs (86 to 102 atoms): 812 to 1,804 s each on 16 vCPUs (AMD EPYC, Intel Xeon).", "a search for a fragment's poses among spectators with the learned potential PET-MAD (102 atoms): 1,311 s on 16 vCPUs (Intel Xeon).", "rev-vdW-DF2 search for a saddle and its ends in our DFT code, with the learned potential PET-MAD choosing the steps (102 atoms): 2,007 s on 16 vCPUs (AMD EPYC).", "r²SCAN+rVV10 single point on a slab in our DFT code, with a search for lower electronic states, 2 runs (80 to 102 atoms): 113 to 130 s each on 16 vCPUs (AMD EPYC).", "optB88-vdW single point on a slab in our DFT code, with a search for lower electronic states, 2 runs (80 to 102 atoms): 47 to 55 s each on 16 vCPUs (AMD EPYC).", "RPBE single point on a slab in our DFT code, with a search for lower electronic states, 2 runs (80 to 102 atoms): 35 to 36 s each on 16 vCPUs (AMD EPYC, Intel Xeon).", "rev-vdW-DF2 force constants of an adsorbate by finite differences in our DFT code, 4 runs (102 atoms): 258 to 778 s each on 16 vCPUs (AMD EPYC)."]}